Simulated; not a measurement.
{"formula": "K2Mn(SO4)2·2H2O", "space_group": "P-1", "property": "the gap and the moments in a hybrid functional", "method": {"name": "a hybrid functional, starting from the crystal as relaxed in r²SCAN+U (U = 1.7 eV on Mn)", "program": "dft", "settings": {"hybrid": "PBE0"}, "run_in": "PBE0", "as_run": ["The DFT code calculated the crystal as relaxed in r²SCAN+U, with no atom moved and in its magnetic order, in PBE0, which has 25% exact exchange at every range, with the rest of exchange and correlation from PBE."], "in_general": "Bands and any moments are made self-consistent in the hybrid from the ground state's magnetic order, with atoms held and without spin–orbit coupling. The less a crystal screens, the more exact exchange it needs. In our tests against 125 nonmagnetic solids' measured gaps, HSE06 was mostly nearer where PBE0 gave under 5 eV, which averaged 0.5 too wide. PBE0 was nearer above. Beyond 6.5 eV both fell short. The DFT code gives the levels and the moments, and our own scripts find the band edges among them."}, "notes": ["The DFT code calculated the crystal as relaxed in r²SCAN+U, with no atom moved and in its magnetic order, in PBE0, which has 25% exact exchange at every range, with the rest of exchange and correlation from PBE."], "structure": {"cell": {"a": 6.543, "b": 7.312, "c": 10.693, "alpha": 72.76, "beta": 74.07, "gamma": 69.93}, "sites": [["K", "2i", 0.2102, 0.249, 0.0994], ["K", "2i", 0.2635, 0.733, 0.43], ["Mn", "2i", 0.2465, 0.0321, 0.7496], ["H", "2i", 0.1616, 0.4315, 0.7173], ["H", "2i", 0.2638, 0.6563, 0.8612], ["H", "2i", 0.3694, 0.6769, 0.7082], ["H", "2i", 0.3659, 0.3355, 0.7923], ["S", "2i", 0.2559, 0.7748, 0.075], ["S", "2i", 0.2679, 0.2274, 0.4138], ["O", "2i", 0.0746, 0.3693, 0.36], ["O", "2i", 0.1113, 0.8752, 0.1846], ["O", "2i", 0.142, 0.6585, 0.0417], ["O", "2i", 0.1903, 0.1068, 0.5468], ["O", "2i", 0.235, 0.7271, 0.7721], ["O", "2i", 0.2931, 0.3187, 0.729], ["O", "2i", 0.3087, 0.9327, 0.9558], ["O", "2i", 0.3929, 0.087, 0.323], ["O", "2i", 0.4165, 0.3324, 0.4255], ["O", "2i", 0.4646, 0.6446, 0.1184]], "relaxed_in": "r²SCAN+U (U = 1.7 eV on Mn)", "starting_structure": "a measured one from the Crystallography Open Database"}, "values": {"band_gap_by_PBE0_in_eV": 6.66}, "notes_on_the_results": {"notes": ["Band gap (PBE0): 6.66 eV, indirect, from the zone-boundary point k = (0.5, 0.5, 0) to Γ. The least direct gap is 6.85 eV, at Γ. r²SCAN+U's own gap is 4.80 eV, and its least direct gap is 4.99 eV. Here k is in the reciprocal axes of the conventional cell.", "Moments in PBE0: Mn 4.30 (4.29 before) μB, with a net moment of 0.00 μB per formula unit."]}, "run_times": {"this_calculation": ["PBE0 single point with band energies (38 atoms, 18 k-points, bands at 7 k-points, spin-polarised): 3.9 min on 16 vCPUs (AMD EPYC)."]}}